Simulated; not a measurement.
{"formula": "K3GeO3(NH2)", "space_group": "P-1", "property": "electronic permittivity and Born charges", "method": {"name": "HSE06 perturbation theory, with the ions held, on the structure from r²SCAN", "program": "dft", "known_error": "In our tests of HSE06 on 19 crystals without moments, the electronic permittivity was typically 2% from the measured one, and at worst 35% too low, but no tested crystal was molecular or hydrogen-bonded."}, "notes": ["The indices and the reflectance, at normal incidence, hold well below the gap and above the vibrations, and the polarisability is by Clausius and Mossotti's relation. A single permittivity is a mean over directions, and the single index and the reflectance follow from the mean electronic permittivity. The principal indices are listed lowest first, and the birefringence is their spread.", "Tensors have x along a and y in the plane of a and b, and a Born tensor is that of the atom at its site's listed position, with a row for each direction of the field. An element's sites are numbered in the structure's order.", "The structure's stability wasn't tested in HSE06.", "The remaining notes are on the crystal's structure and ground state.", "The gap in r²SCAN is typically 20 to 30% too narrow, by our tests."], "caution": "Some of these results are doubtful; see the notes after them.", "values": {"electronic_permittivity": 2.55, "refractive_index": 1.6, "principal_refractive_indices": [1.593, 1.595, 1.603], "birefringence": 0.01, "reflectance_below_the_gap": 0.053, "electronic_polarisability_Å3_per_formula_unit": 12.0, "electronic_permittivity_tensor": [[2.54, 0, 0], [0, 2.55, -0.01], [0, -0.01, 2.57]], "born_charges_e": [{"site": "K1", "mean": 1.13, "tensor": [[1.2, 0.05, -0.06], [0.05, 1.13, -0.03], [-0.05, 0, 1.05]]}, {"site": "K2", "mean": 1.15, "tensor": [[1.22, 0, 0], [0.03, 1.01, 0.05], [-0.02, 0.02, 1.21]]}, {"site": "K3", "mean": 1.21, "tensor": [[1.1, 0.01, 0.01], [-0.02, 1.22, -0.13], [0, -0.11, 1.3]]}, {"site": "Ge", "mean": 2.61, "tensor": [[2.6, -0.08, 0.02], [0.05, 2.71, 0], [0.06, -0.02, 2.51]]}, {"site": "O1", "mean": -1.77, "tensor": [[-2.0, 0.32, -0.18], [0.28, -1.77, 0.11], [-0.18, 0.12, -1.53]]}, {"site": "O2", "mean": -1.78, "tensor": [[-1.55, -0.02, -0.12], [0, -2.25, -0.08], [-0.16, -0.07, -1.54]]}, {"site": "O3", "mean": -1.8, "tensor": [[-2.05, -0.21, 0.28], [-0.24, -1.65, 0.07], [0.27, 0.05, -1.7]]}, {"site": "N", "mean": -1.33, "tensor": [[-1.14, 0.09, -0.02], [0.11, -1.14, 0.09], [0.02, 0.07, -1.71]]}, {"site": "H1", "mean": 0.26, "tensor": [[0.21, 0.04, -0.02], [-0.06, 0.36, 0.09], [-0.05, 0.14, 0.2]]}, {"site": "H2", "mean": 0.33, "tensor": [[0.39, -0.19, 0.09], [-0.19, 0.37, -0.17], [0.12, -0.2, 0.22]]}]}, "structure": {"cell": {"a": 6.36, "b": 6.663, "c": 7.18, "alpha": 96.88, "beta": 102.04, "gamma": 91.74}, "sites": [["K", "2i", 0.1522, 0.1969, 0.4831], ["K", "2i", 0.2176, 0.5216, 0.8702], ["K", "2i", 0.2638, 0.0889, 0.0285], ["Ge", "2i", 0.2904, 0.7039, 0.3076], ["O", "2i", 0.0676, 0.8477, 0.2386], ["O", "2i", 0.2237, 0.4442, 0.2418], ["O", "2i", 0.4951, 0.2192, 0.7925], ["N", "2i", 0.356, 0.7486, 0.5821], ["H", "2i", 0.4019, 0.8976, 0.6318], ["H", "2i", 0.4866, 0.6686, 0.6344]], "relaxed_in": "r²SCAN", "starting_structure": "a calculated one from the Materials Project"}, "ground_state": {"method": "r²SCAN", "program": "dft", "energy_above_hull_meV_per_atom": 0, "magnetic_order": "none"}, "notes_on_the_results": {"notes": ["Those differ slightly, which adds to the error of any difference between the runs, and can by itself fail a check.", "The field's k-mesh was a little too coarse. So HSE06's response is corrected by two thirds of the change that r²SCAN shows from that mesh to a converged one, since HSE06's electronic permittivity changed by about that share in our tests. Uncorrected, the mean electronic permittivity is 2.54."]}, "run_times": {"this_property": ["HSE06 single point (20 atoms, 12 k-points): 12 s on 16 vCPUs (AMD EPYC).", "HSE06 DFPT permittivity and Born charges with their ground state (20 atoms, 12 k-points): 9.7 min on 16 vCPUs (AMD EPYC).", "r²SCAN DFPT permittivity and Born charges with their ground state (20 atoms, 12 k-points): 46 s on 16 vCPUs (AMD EPYC).", "r²SCAN DFPT permittivity and Born charges with their ground state (20 atoms, 36 k-points, further k-points of its own for the field's response): 28 s on 16 vCPUs (AMD EPYC).", "Together these used 3.0 vCPU-hours."]}}